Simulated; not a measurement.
{"formula": "CsPrS2", "space_group": "R-3m", "property": "point defect", "of": {"defect": "S vacancy"}, "method": {"name": "DD-RSH-CAM supercell at one k-point, with the atoms held where r²SCAN+rVV10 left them after a search in PBEsol, and corrected for its size", "program": "VASP 6.6.1, with our DFT code for the band gap and the permittivities, and pydefect 0.10.1 for the correction", "known_error": "Seven anion vacancies' levels were 0.2 eV from measured ones on average."}, "notes": ["Charges from +2 to 0 were calculated, in a supercell of 48 atoms whose images lie 12.0 Å apart. There, at one mean-value k-point, away from Γ, VASP relaxed five defect structures with PBEsol, and then, with r²SCAN+rVV10, the best at each charge that the defect held. A relaxation stops, often at its first step in the second functional, once it is predicted to gain under 4 meV more in the first or 8 meV in the second, and that gain is counted. One that runs out of steps may have up to 50 meV left. The size correction (after Kumagai and Oba) uses a static permittivity of 8.7 to 14.5 by axis.", "The remaining notes are on the crystal's structure and ground state.", "Pr is calculated as trivalent, with its 4f electrons held in the core, so their moment and levels are left out. Its PAW file is pslibrary's, regenerated with an added f projector that was set by agreement with VASP.", "The gap in r²SCAN+rVV10 is usually too narrow, but the 4f levels that are left out, above all Pr's and Tb's, can really lie inside a wide gap, and make the real one narrower still."], "caution": "Some of these results are doubtful; see the notes after them.", "values": {"host_band_gap_eV": 3.72, "stable_charges": [2, 1, 0], "further_charges_may_be_stable": true, "transition_levels": [{"charges": "+2/+1", "above_valence_band_eV": 2.76, "below_conduction_band_eV": 0.95}, {"charges": "+1/0", "above_valence_band_eV": null, "below_conduction_band_eV": null}]}, "structure": {"cell": {"a": 4.242, "c": 24.194}, "sites": [["Cs", "3a", 0, 0, 0], ["Pr", "3b", 0, 0, 0.5], ["S", "6c", 0, 0, 0.23]], "relaxed_in": "r²SCAN+rVV10", "starting_structure": "a calculated one from the Materials Project"}, "ground_state": {"method": "r²SCAN+rVV10", "program": "our DFT code", "energy_above_hull_meV_per_atom": 0, "magnetic_order_without_4f_moments": "none"}, "notes_on_the_results": {"notes": ["VASP then ran DD-RSH-CAM on three of the defect's structures and on the perfect cell, with the atoms held. Those are the states that were stable in r²SCAN or might become so, and the hybrid hasn't tested any other charge. The valence-band top is the perfect cell's highest level, moved by r²SCAN's step from its k-point to the true top, and the gap of 3.7 eV is DD-RSH-CAM's by our DFT code. The 4f electrons of Pr are held in the core, so any band edge, level or trapping that they would bring is left out. DD-RSH-CAM's share of exact exchange falls from 100% at short range to 22% at long range, which is the inverse of the crystal's electronic permittivity, and is half way between at 0.4 Å.", "A carrier that is widely spread in r²SCAN isn't shown to be localised in the hybrid. In so small a cell its exchange with itself and the size correction then make its level too deep, so that isn't settled.", "As the Fermi level rises through the gap, the defect's charge goes from +2 to +1, then 0. (+2/+1) lies 2.76 eV above the valence-band top and 0.95 eV below the conduction-band bottom. (+1/0) isn't settled, and came out 3.59 eV above the valence-band top and 0.12 eV below the conduction-band bottom. No negative state was found to be stable in the gap.", "Counting from the valence-band top, the study from r²SCAN+rVV10's energies, in HSE06's gap of 3.0 eV, has (+2/+1) at 1.98 eV; (+1/0) not settled. That puts (+2/+1) 1.03 eV below HSE06's conduction-band bottom.", "At a charge of +2, its 3 nearest Pr (at first 2.89 Å away) move about 0.3 Å outwards, and its 3 nearest Cs (at first 3.50 Å away) move about 0.1 Å outwards. At a charge of +1, with one unpaired electron and 69% of the atoms' spin on three Pr, its 3 nearest Pr (at first 2.89 Å away) move about 0.1 Å outwards, and its 3 nearest Cs (at first 3.50 Å away) move by under 0.05 Å on average. At a charge of 0, its 3 nearest Pr (at first 2.89 Å away) move about 0.05 Å outwards, and its 3 nearest Cs (at first 3.50 Å away) move by under 0.05 Å on average.", "At a charge of +2, DD-RSH-CAM leaves a force of 0.7 eV/Å, net of any in the perfect cell, on an atom, so that state might gain up to some tenths of an eV by relaxing.", "No run was made at a negative charge, since the search stops where PBEsol shows no level of the defect's own for more electrons, so such a state isn't ruled out.", "Another form of this crystal is 3 meV per atom lower, so this one may be unstable to a distortion that this supercell can't hold."]}, "run_times": {"this_property": ["Our DFT code, r²SCAN DFPT permittivity and Born charges with their ground state (4 atoms, 196 k-points, 256-point k-mesh for the field's response in a reduced basis, 672-point k-mesh for the sum of the electric susceptibility): 2.2 min on 4 vCPUs (AMD EPYC).", "Our DFT code, RPA@r²SCAN dielectric matrix at one q-point with its ground state (4 atoms, 4 k-points, 1,128 empty bands, 150 eV screening cutoff): 9 s on 16 vCPUs (Intel Xeon).", "Our DFT code, DD-RSH-CAM single point (4 atoms, 81 k-points): 33 s on 16 vCPUs (Intel Xeon).", "Our DFT code, DD-RSH-CAM's screened stand-in single point with band energies (4 atoms, 81 k-points, bands at 1 k-point): 36 s on 16 vCPUs (Intel Xeon).", "Our DFT code, r²SCAN single point, 2 runs (4 atoms): 6 s (81 k-points) and 9 s (392 k-points) on 4 vCPUs (Intel Xeon).", "Our DFT code, r²SCAN single point with band energies, 3 runs (4 atoms): from 6 s (81 k-points, bands at 50 k-points) to 6 s (196 k-points, bands at 4 k-points) on 4 vCPUs (Intel Xeon), summing to 18 s.", "Our DFT code, HSE06 single point with band energies (4 atoms, 81 k-points, bands at 1 k-point): 16 s on 16 vCPUs (Intel Xeon).", "Our DFT code, r²SCAN DFPT Γ-point phonons, permittivity and Born charges with their ground state (4 atoms, 196 k-points, 256-point k-mesh for the field's response in a reduced basis, 672-point k-mesh for the sum of the electric susceptibility): 1.8 min on 16 vCPUs (Intel Xeon).", "pydefect, finite-size charge corrections, 7 runs: 2 to 3 s each on 4 vCPUs, summing to 16 s.", "Its runs, timed or not, include those on the perfect crystal, and the semilocal search for the defect's structures."]}}